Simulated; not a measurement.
{"formula": "VP2", "space_group": "C2/m", "property": "Seebeck coefficient against doping and temperature", "of": {"carriers": "electrons"}, "method": {"name": "Boltzmann equation at a constant relaxation time, on r²SCAN's bands with spin–orbit coupling", "program": "The DFT code and BoltzTraP2 26.3.1", "known_error": "In our tests on six undoped semimetals at 300 K, it had the wrong sign in four, and missed the measured coefficients by 9 to 177 μV/K. In later tests with the DFT code on ScAs and WSi₂, whose bands overlap by over 1 eV, it had the right signs, and missed their small coefficients by up to 7 μV/K. Our only test on a doped crystal whose bands overlap by over 0.1 eV in r²SCAN was Cu₃SbSe₄, which is really a semiconductor, and there it missed measured coefficients by up to 340 μV/K."}, "notes": ["BoltzTraP2 interpolated the bands from 662 k-points that symmetry leaves distinct, and misses further points near the edges by about 3 meV.", "Each mass is that of one parabolic band with as many electrons and the same conductivity or Seebeck coefficient. Those are of the electrons alone, and count the undoped crystal's own among them.", "The values without an axis are for grains of all orientations side by side. In so low a symmetry the axes are the conductivity's principal ones, which are found anew at each doping and temperature.", "While one sign of carrier conducts, the coefficient depends on how the relaxation time changes with energy, and not on its length. The second set of values has scattering in proportion to the density of states, which in doped crystals missed measurements by more, nearly always falling short, and sometimes had the wrong sign. Among undoped semimetals it had the measured sign in CoSi, NbP, NbAs, TaAs and ScAs, but on r²SCAN's bands not in Fe₂VAl.", "Doping only moves the Fermi level in the static crystal's bands, which is crude at 10²¹ per cm³. Phonon drag and polarons are left out, and whether the crystal can be so doped or so heated isn't calculated."], "caution": "Some of these results are doubtful; see the notes after them.", "values": {"net_doping_per_cm3": [1e+18, 1e+19, 1e+20, 1e+21], "seebeck_coefficient_microvolt_per_K": {"300 K": [0, -1, -10, -41], "600 K": [-10, -11, -19, -59], "900 K": [-7, -8, -14, -53]}, "seebeck_coefficient_with_scattering_by_density_of_states_microvolt_per_K": {"300 K": [-15, -15, -20, 0], "600 K": [-9, -10, -12, -7], "900 K": [2, 2, 1, -2]}, "seebeck_coefficient_by_axis_microvolt_per_K": {"best conducting": {"300 K": [-32, -32, -36, -38], "600 K": [-58, -58, -61, -62], "900 K": [-62, -62, -65, -71]}, "second": {"300 K": [21, 20, 6, -41], "600 K": [25, 24, 14, -52], "900 K": [34, 33, 26, -33]}, "third": {"300 K": [76, 75, 68, -60], "600 K": [75, 74, 66, -55], "900 K": [70, 70, 64, -17]}}, "conductivity_over_relaxation_time_1e18_per_ohm_m_s": {"300 K": [30, 30, 30, 54], "600 K": [37, 37, 38, 53], "900 K": [46, 46, 47, 55]}, "conductivity_over_relaxation_time_by_axis_1e18_per_ohm_m_s": {"best conducting": {"300 K": [54, 54, 57, 110], "600 K": [63, 63, 66, 100], "900 K": [72, 73, 75, 100]}, "second": {"300 K": [18, 18, 18, 32], "600 K": [25, 25, 25, 31], "900 K": [33, 33, 33, 34]}, "third": {"300 K": [17, 17, 15, 19], "600 K": [24, 24, 23, 22], "900 K": [33, 33, 32, 29]}}, "undoped_seebeck_coefficient_microvolt_per_K": {"300 K": 0, "600 K": -10, "900 K": -7}, "undoped_seebeck_coefficient_with_scattering_by_density_of_states_microvolt_per_K": {"300 K": -15, "600 K": -9, "900 K": 2}, "undoped_seebeck_coefficient_by_axis_microvolt_per_K": {"best conducting": {"300 K": -31, "600 K": -58, "900 K": -62}, "second": {"300 K": 22, "600 K": 26, "900 K": 34}, "third": {"300 K": 76, "600 K": 75, "900 K": 70}}, "undoped_conductivity_over_relaxation_time_1e18_per_ohm_m_s": {"300 K": 30, "600 K": 37, "900 K": 46}, "undoped_conductivity_over_relaxation_time_by_axis_1e18_per_ohm_m_s": {"best conducting": {"300 K": 54, "600 K": 63, "900 K": 72}, "second": {"300 K": 18, "600 K": 25, "900 K": 33}, "third": {"300 K": 17, "600 K": 24, "900 K": 33}}, "undoped_carriers_of_each_sign_per_cm3": {"300 K": 2.4e+20, "600 K": 3.6e+20, "900 K": 5.5e+20}, "fermi_level_above_the_conduction_band_bottom_eV": {"300 K": [0.21, 0.21, 0.22, 0.34], "600 K": [0.21, 0.21, 0.22, 0.32], "900 K": [0.21, 0.21, 0.22, 0.3]}, "conductivity_mass_in_electron_masses": {"300 K": [0.34, 0.34, 0.35, 0.53], "600 K": [0.42, 0.43, 0.44, 0.6], "900 K": [0.56, 0.56, 0.57, 0.71]}, "seebeck_mass_in_electron_masses": {"300 K": [0.81, 0.82, 0.9, 1.4], "600 K": [1.0, 1.0, 1.1, 1.4], "900 K": [1.2, 1.2, 1.2, 1.4]}, "highest_power_factor_over_relaxation_time_1e10_W_per_m_K2_s": {"300 K": 9.0, "600 K": 19, "900 K": 16}, "doping_at_that_power_factor_per_cm3": {"300 K": 9e+20, "600 K": 1e+21, "900 K": 1e+21}, "seebeck_coefficient_at_that_power_factor_microvolt_per_K": {"300 K": -42, "600 K": -59, "900 K": -53}, "overlap_of_these_bands_eV": 0.3}, "structure": {"cell": {"a": 8.41, "b": 3.111, "c": 7.157, "beta": 119.19}, "sites": [["V", "4i", 0.1564, 0, 0.1983], ["P", "4i", 0.1428, 0, 0.5302], ["P", "4i", 0.3992, 0, 0.0968]], "relaxed_in": "r²SCAN", "starting_structure": "a calculated one from the Materials Project"}, "ground_state": {"method": "r²SCAN", "program": "dft", "energy_above_hull_meV_per_atom": 0, "magnetic_order": "none"}, "notes_on_the_results": {"notes": ["The undoped crystal's own electrons and holes change the coefficient by 10 μV/K or more up to 10²⁰ per cm³ at 300 K, up to 10²¹ at 600 K and up to 10²¹ at 900 K, and the second set's often at heavier doping and lower temperature too. Those values hang on the overlap, and on giving electrons and holes the same relaxation time. r²SCAN can close a real gap. HSE06 gives these bands no gap.", "The bands have an overlap of 0.30 eV, against an overlap of 0.32 eV without spin–orbit coupling. A narrow gap or an overlap can change much with the method, and these results with it.", "Within 0.3 eV of their bottom, the conduction bands have minima at a point near k = (0, 0.05, 0.5) (2 valleys), at a point near k = (0.99, 0.11, −0.49) (2 valleys, 0.21 eV higher) and at a point near k = (1, 0.12, 0) (2 valleys, 0.22 eV higher). Here k is in the reciprocal axes of the conventional cell. Valleys with a barrier of under 15 meV between them count as one.", "If the real crystal has a gap, even HSE06 may leave it too narrow or closed, since the structure was relaxed without one, which can move the bonds that set it.", "The undoped values hang on the overlap, and the coefficient above all on the assumption that electrons and holes have the same relaxation time. At 900 K the two sets disagree even in its sign, so the bands alone don't settle it.", "The highest power factor is sought among the dopings of 10¹⁷ to 10²¹ per cm³ that give the coefficient the carriers' own sign, and leave the Fermi level within 0.5 eV of the overlap. At 600 and 900 K it is still rising at one of those limits. At 300, 600 and 900 K its coefficient is under 100 μV/K in size, so the carriers' own conduction of heat would leave a poor thermoelectric."]}, "run_times": {"this_property": ["r²SCAN+SOC single point with band energies, 3 runs (6 atoms, 756 k-points): from 15 s (bands at 134 k-points) to 19 s (bands at 303 k-points) on 16 vCPUs (AMD EPYC), summing to 51 s.", "BoltzTraP2, band interpolation and Boltzmann transport (6 atoms, 6 bands, 662 irreducible k-points): 11 s on 4 vCPUs (AMD EPYC).", "BoltzTraP2, band interpolation and search for valleys (6 atoms, 6 bands, 662 irreducible k-points): 9 s on 4 vCPUs (AMD EPYC).", "Together these used 15 vCPU-minutes."]}}